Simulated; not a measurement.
{"material": "amorphous Ba₀.₆Ta₀.₄O₁.₆ on monolayer MoSe₂", "family": "amorphous insulators on monolayer channels", "design": {"channel": "MoSe2", "host": "Ba", "guest": "Ta", "share": 0.4, "nitrogen": 0}, "what": "one periodic stack of amorphous Ba₀.₆Ta₀.₄O₁.₆ and monolayer MoSe₂, with two interfaces", "formula": "Ba27Mo12Ta18H8O76Se24", "method": "A stack is periodic, with one perfect trigonal prismatic sheet of 12 formula units between the two faces of a film of the insulator. The film was melted and quenched alone by the learned potential PET-MAD, with every mass set to 25 u, and four hydrogens on each face, which extra anions balance (two H₂O in an oxide). Restraints kept it within 21 Å, the anions apart, and each hydrogen on an anion near its face. That potential, with D3's dispersion, laid the sheet on the film and set the stack's height. Then r²SCAN+rVV10 relaxed its atoms for up to about eight steps at Γ, and r²SCAN at one other k-point lined up the sheet and the film's middle by the potentials at their atoms. The insulator's edges are medians over 6 cells of the glass alone, which PET-MAD quenched and r²SCAN relaxed. They are from PBE0 with 1/ε∞ of exact exchange, in one snapshot of PET-MAD's zero-point and 300 K vibrations. The sheet is cut from the 2H crystal, as r²SCAN+rVV10 relaxes that. Its edges are the free sheet's in HSE06, each moved as spin–orbit coupling moves r²SCAN's. The code is our DFT code, but for the crystal, the spin–orbit shifts and the glass's ε∞, which are VASP's.", "check_against_measurements": {"summary": "This method failed its check, against 20 barriers for holes by photoemission on MoS₂ and WS₂ of one or more layers. A change of insulator was 1.31 eV off (root mean square), where 0.5 was allowed and predicting no change gives 1.28. The values were 1.0 eV off, and the worst, one each of TiO₂ and ZnO, 2.5 eV. Three changes of channel on silica were 0.95 eV off, against 0.57. Six conduction edges by internal photoemission were from 0.4 eV too low to 1.4 eV too high. These figures are from before hydrogen was tethered to the anions in the melt. The channel's gap, which the barrier for electrons subtracts, is unchecked, as are the density, the permittivity and the bonds.", "properties": {}}, "caveats": ["The barriers rest on the dipoles of the film's faces, which the potential and the assumed amount of hydrogen set, and the standard errors leave that out. The potential feels no long-range field, and nothing keeps a film unpolarised. So a stack's barriers are for the film's middle, between faces whose own can differ by 2 eV. An insulator that is grown on a sheet may meet it quite differently, and its screening of the sheet's gap isn't included.", "A stack has a gap if r²SCAN gives it over 0.3 eV at its one k-point. The others are averaged in, and the mean is unsound if they are the majority.", "By our own rule, a cell is partly crystallised if its cations' strongest Bragg peak is over half a perfect crystal's. Glassy ones have 0.15 to 0.4 of it, and some lie between.", "The hybrid's gaps of these glasses can miss those of real films by about 2 eV either way. Silica's is 9.9 eV against a measured 8.9 (Afanas'ev and Stesmans, 2000).", "The quick quench leaves defects in some films, such as molecules of water, or silicon with under four anions."], "this_stack": {"electron_barrier_ev": 2.78, "hole_barrier_ev": 1.331, "r2scan_gap_at_one_k_point_ev": 1.11}, "mean_of_all_stacks": {"electron_barrier_ev": 3.203, "hole_barrier_ev": 0.907, "percent_with_a_gap": 100.0}, "partly_crystallised": false, "strongest_bragg_peak_of_the_cations": 0.299, "closest_pair_across_without_hydrogen": {"atoms": "Se–O", "angstrom": 2.7}, "hydrogens_on_no_anion": 0, "oxygens_with_two_or_more_hydrogens": 0, "quench_ps": 14.4, "structure_from_learned_potential": {"lattice_angstrom": [[11.46, 0.0, 0.0], [-5.73, 9.924, 0.0], [0.0, 0.0, 27.41]], "sites_fractional": [["Mo", 0.1741, 0.7006, 0.0645], ["Se", 0.8385, 0.3645, 0.0045], ["Se", 0.8403, 0.3652, 0.1256], ["Mo", 0.3407, 0.0328, 0.0654], ["Se", 0.0057, 0.6986, 0.0042], ["Se", 0.006, 0.6986, 0.1247], ["Mo", 0.1742, 0.1992, 0.0649], ["Se", 0.8392, 0.8656, 0.005], ["Se", 0.8401, 0.8657, 0.1252], ["Mo", 0.341, 0.5325, 0.0646], ["Se", 0.0073, 0.2001, 0.0049], ["Se", 0.0063, 0.2001, 0.1249], ["Mo", 0.5071, 0.8662, 0.0654], ["Se", 0.1737, 0.533, 0.0041], ["Se", 0.1721, 0.5323, 0.1241], ["Mo", 0.5071, 0.3642, 0.0656], ["Se", 0.174, 0.0327, 0.0046], ["Se", 0.1721, 0.0319, 0.1248], ["Mo", 0.6729, 0.6984, 0.0651], ["Se", 0.343, 0.3655, 0.0052], ["Se", 0.3393, 0.3656, 0.1256], ["Mo", 0.8392, 0.0322, 0.0649], ["Se", 0.5074, 0.6998, 0.0044], ["Se", 0.5062, 0.6986, 0.1253], ["Mo", 0.6728, 0.1982, 0.0655], ["Se", 0.3412, 0.8673, 0.0051], ["Se", 0.3401, 0.8655, 0.1254], ["Mo", 0.8392, 0.5309, 0.065], ["Se", 0.5069, 0.1984, 0.0049], ["Se", 0.5067, 0.1981, 0.1261], ["Mo", 0.0066, 0.8657, 0.0646], ["Se", 0.6732, 0.5314, 0.005], ["Se", 0.6727, 0.532, 0.1249], ["Mo", 0.0057, 0.366, 0.0648], ["Se", 0.6729, 0.0322, 0.0047], ["Se", 0.6738, 0.0323, 0.1258], ["O", 0.1074, 0.66, 0.6005], ["Ta", 0.4083, 0.4197, 0.8709], ["Ba", 0.534, 0.4079, 0.2886], ["O", 0.112, 0.1724, 0.8206], ["O", 0.1324, 0.8961, 0.8916], ["O", 0.1649, 0.3987, 0.511], ["O", 0.4228, 0.1283, 0.6377], ["O", 0.662, 0.9909, 0.5442], ["O", 0.1291, 0.7894, 0.8042], ["O", 0.4471, 0.2874, 0.855], ["Ba", 0.4417, 0.7068, 0.3956], ["O", 0.3244, 0.8255, 0.8889], ["Ba", 0.7069, 0.196, 0.3656], ["O", 0.9557, 0.643, 0.3306], ["O", 0.2184, 0.1556, 0.587], ["Ba", 0.4018, 0.7875, 0.5865], ["Ba", 0.3693, 0.9602, 0.2839], ["O", 0.5041, 0.8546, 0.2352], ["O", 0.8442, 0.4577, 0.5636], ["Ba", 0.9632, 0.0575, 0.7393], ["Ba", 0.6612, 0.7268, 0.8112], ["Ba", 0.3437, 0.5337, 0.728], ["O", 0.7654, 0.5022, 0.4549], ["O", 0.8707, 0.6716, 0.6286], ["Ta", 0.2115, 0.1264, 0.3536], ["Ta", 0.8233, 0.5648, 0.3897], ["O", 0.9389, 0.3841, 0.6466], ["Ba", 0.2784, 0.9117, 0.4514], ["O", 0.9223, 0.589, 0.8519], ["Ta", 0.9741, 0.7696, 0.8551], ["Ba", 0.6896, 0.2144, 0.6018], ["Ba", 0.6899, 0.3449, 0.8143], ["O", 0.1152, 0.1278, 0.408], ["Ta", 0.6803, 0.0108, 0.4754], ["O", 0.3584, 0.5417, 0.5771], ["O", 0.0738, 0.9782, 0.3229], ["Ta", 0.6109, 0.8264, 0.278], ["Ta", 0.9342, 0.5477, 0.6184], ["O", 0.9564, 0.5679, 0.6985], ["Ba", 0.0845, 0.907, 0.6298], ["O", 0.6087, 0.2097, 0.2775], ["O", 0.1856, 0.5991, 0.4219], ["Ta", 0.0963, 0.7275, 0.7393], ["Ba", 0.9133, 0.4196, 0.2744], ["O", 0.6674, 0.9981, 0.6469], ["Ba", 0.2763, 0.0705, 0.8077], ["O", 0.2447, 0.8426, 0.706], ["Ba", 0.5694, 0.5152, 0.6002], ["Ba", 0.8574, 0.9541, 0.3685], ["O", 0.2553, 0.2847, 0.3207], ["O", 0.5469, 0.028, 0.445], ["O", 0.7933, 0.8899, 0.2643], ["O", 0.3865, 0.3731, 0.671], ["O", 0.5136, 0.6426, 0.2922], ["O", 0.2675, 0.8199, 0.3619], ["O", 0.5082, 0.0528, 0.8214], ["O", 0.6657, 0.4181, 0.3613], ["Ba", 0.152, 0.5811, 0.852], ["Ba", 0.0262, 0.1549, 0.253], ["O", 0.686, 0.8686, 0.4468], ["O", 0.2322, 0.0675, 0.244], ["Ba", 0.7639, 0.7101, 0.4886], ["Ba", 0.5014, 0.3468, 0.4464], ["O", 0.5241, 0.5293, 0.5105], ["Ta", 0.3554, 0.5313, 0.5042], ["O", 0.1138, 0.561, 0.7556], ["Ta", 0.3734, 0.2088, 0.6868], ["O", 0.3946, 0.7081, 0.4943], ["O", 0.4309, 0.773, 0.802], ["Ba", 0.2747, 0.5766, 0.2424], ["Ba", 0.1482, 0.3411, 0.6111], ["Ta", 0.0569, 0.2173, 0.8754], ["O", 0.6607, 0.6637, 0.6914], ["O", 0.0913, 0.332, 0.7112], ["O", 0.1636, 0.7331, 0.2376], ["O", 0.8307, 0.7551, 0.8976], ["O", 0.9315, 0.8593, 0.8098], ["O", 0.7371, 0.5521, 0.7661], ["O", 0.3658, 0.1209, 0.3701], ["O", 0.0641, 0.3705, 0.2254], ["O", 0.8409, 0.159, 0.4564], ["O", 0.3954, 0.4961, 0.814], ["O", 0.6071, 0.91, 0.3355], ["Ta", 0.1117, 0.6511, 0.3699], ["Ta", 0.6533, 0.8313, 0.6742], ["O", 0.7721, 0.6977, 0.3918], ["O", 0.3584, 0.4714, 0.4372], ["O", 0.4676, 0.7552, 0.6815], ["O", 0.9131, 0.0488, 0.9012], ["Ta", 0.9767, 0.4017, 0.7158], ["O", 0.4704, 0.2112, 0.7414], ["Ba", 0.9669, 0.7887, 0.257], ["O", 0.8983, 0.9267, 0.5456], ["O", 0.8278, 0.2822, 0.7489], ["O", 0.319, 0.9561, 0.5544], ["O", 0.5291, 0.2734, 0.5511], ["O", 0.2981, 0.1341, 0.4913], ["O", 0.9821, 0.3157, 0.8578], ["Ta", 0.3528, 0.1328, 0.5556], ["O", 0.1987, 0.0918, 0.7073], ["O", 0.704, 0.9021, 0.7387], ["O", 0.8725, 0.9532, 0.6508], ["Ba", 0.1081, 0.3567, 0.3844], ["O", 0.7097, 0.4392, 0.6673], ["O", 0.2283, 0.3493, 0.9018], ["O", 0.9208, 0.447, 0.3871], ["O", 0.1517, 0.551, 0.3229], ["Ba", 0.0719, 0.1488, 0.4994], ["O", 0.6359, 0.9057, 0.8781], ["Ta", 0.8076, 0.9787, 0.5887], ["O", 0.9092, 0.1892, 0.3288], ["O", 0.968, 0.7785, 0.7193], ["O", 0.6506, 0.7863, 0.6027], ["Ta", 0.7846, 0.6006, 0.7019], ["O", 0.766, 0.5359, 0.2408], ["O", 0.0181, 0.6999, 0.4238], ["O", 0.9115, 0.164, 0.579], ["Ba", 0.5166, 0.9967, 0.7236], ["Ba", 0.9782, 0.4798, 0.482], ["Ta", 0.4757, 0.8951, 0.851], ["O", 0.5605, 0.5574, 0.8961], ["H", 0.6241, 0.1891, 0.2449], ["H", 0.7476, 0.5249, 0.2063], ["H", 0.2745, 0.1014, 0.2128], ["H", 0.1772, 0.7575, 0.2036], ["H", 0.7237, 0.9693, 0.8916], ["H", 0.2062, 0.8767, 0.8978], ["H", 0.9016, 0.9596, 0.9059], ["H", 0.7473, 0.6789, 0.9098]]}, "structure_after_r2scan": {"lattice_angstrom": [[11.46, 0.0, 0.0], [-5.73, 9.924, 0.0], [0.0, 0.0, 27.41]], "sites_fractional": [["Mo", 0.1798, 0.7486, 0.0663], ["Se", 0.8453, 0.4137, 0.006], ["Se", 0.8471, 0.4129, 0.1276], ["Mo", 0.3459, 0.0816, 0.0671], ["Se", 0.012, 0.7469, 0.006], ["Se", 0.0128, 0.7482, 0.1269], ["Mo", 0.1779, 0.2478, 0.0666], ["Se", 0.8447, 0.9128, 0.0061], ["Se", 0.8458, 0.9151, 0.127], ["Mo", 0.3465, 0.5814, 0.0663], ["Se", 0.0136, 0.2483, 0.005], ["Se", 0.0119, 0.2483, 0.1278], ["Mo", 0.512, 0.9136, 0.0664], ["Se", 0.1792, 0.5809, 0.0055], ["Se", 0.1778, 0.5797, 0.1263], ["Mo", 0.5134, 0.4144, 0.0673], ["Se", 0.1794, 0.0817, 0.0059], ["Se", 0.1778, 0.0809, 0.1274], ["Mo", 0.6784, 0.747, 0.0664], ["Se", 0.348, 0.4145, 0.0068], ["Se", 0.3451, 0.4142, 0.1278], ["Mo", 0.8469, 0.0816, 0.0655], ["Se", 0.5124, 0.7474, 0.0053], ["Se", 0.5124, 0.7474, 0.1269], ["Mo", 0.6792, 0.2473, 0.0669], ["Se", 0.346, 0.916, 0.006], ["Se", 0.3469, 0.9148, 0.1274], ["Mo", 0.8461, 0.5803, 0.067], ["Se", 0.5126, 0.248, 0.0064], ["Se", 0.5129, 0.2474, 0.128], ["Mo", 0.0121, 0.9143, 0.0663], ["Se", 0.6796, 0.5798, 0.0064], ["Se", 0.6796, 0.5823, 0.1273], ["Mo", 0.0123, 0.4125, 0.0664], ["Se", 0.6785, 0.0809, 0.0056], ["Se", 0.68, 0.08, 0.1271], ["O", 0.1065, 0.6385, 0.5999], ["Ta", 0.4123, 0.4091, 0.8695], ["Ba", 0.522, 0.375, 0.2883], ["O", 0.1163, 0.1656, 0.8198], ["O", 0.1363, 0.8957, 0.8931], ["O", 0.1585, 0.3787, 0.5114], ["O", 0.4185, 0.1164, 0.6377], ["O", 0.6615, 0.9715, 0.5417], ["O", 0.124, 0.7768, 0.8063], ["O", 0.4487, 0.2733, 0.8571], ["Ba", 0.4364, 0.682, 0.3943], ["O", 0.3289, 0.817, 0.8919], ["Ba", 0.7037, 0.181, 0.3671], ["O", 0.9513, 0.6218, 0.3301], ["O", 0.2134, 0.1419, 0.5858], ["Ba", 0.3999, 0.7723, 0.5839], ["Ba", 0.3878, 0.9463, 0.2863], ["O", 0.4975, 0.8251, 0.2337], ["O", 0.8415, 0.4423, 0.5634], ["Ba", 0.964, 0.0467, 0.7388], ["Ba", 0.6624, 0.7144, 0.8095], ["Ba", 0.3379, 0.5226, 0.7282], ["O", 0.7662, 0.4879, 0.4552], ["O", 0.8735, 0.6595, 0.6285], ["Ta", 0.2092, 0.1133, 0.3401], ["Ta", 0.8212, 0.5464, 0.3898], ["O", 0.9295, 0.3659, 0.6476], ["Ba", 0.2738, 0.9122, 0.4432], ["O", 0.9184, 0.5864, 0.8578], ["Ta", 0.9761, 0.7677, 0.8573], ["Ba", 0.6868, 0.1978, 0.5988], ["Ba", 0.6853, 0.3287, 0.8141], ["O", 0.1149, 0.1009, 0.3982], ["Ta", 0.6741, 0.9858, 0.4726], ["O", 0.3542, 0.5238, 0.5768], ["O", 0.0562, 0.9725, 0.31], ["Ta", 0.6041, 0.7991, 0.2773], ["Ta", 0.9321, 0.5315, 0.6184], ["O", 0.9578, 0.5557, 0.6984], ["Ba", 0.0887, 0.8939, 0.6303], ["O", 0.6208, 0.1959, 0.2771], ["O", 0.1815, 0.5725, 0.4194], ["Ta", 0.0934, 0.7133, 0.7411], ["Ba", 0.9, 0.4011, 0.2745], ["O", 0.6647, 0.9846, 0.6454], ["Ba", 0.2775, 0.0589, 0.8075], ["O", 0.2452, 0.827, 0.7091], ["Ba", 0.565, 0.4991, 0.6001], ["Ba", 0.856, 0.9371, 0.3679], ["O", 0.244, 0.282, 0.3186], ["O", 0.5439, 0.0113, 0.4435], ["O", 0.7852, 0.8635, 0.2618], ["O", 0.3854, 0.362, 0.6726], ["O", 0.5055, 0.6168, 0.293], ["O", 0.2665, 0.7954, 0.3598], ["O", 0.5047, 0.0367, 0.8211], ["O", 0.6637, 0.4015, 0.3614], ["Ba", 0.1472, 0.5749, 0.8551], ["Ba", 0.9884, 0.1315, 0.2507], ["O", 0.6703, 0.8382, 0.4448], ["O", 0.3008, 0.1116, 0.2652], ["Ba", 0.7596, 0.6926, 0.4886], ["Ba", 0.4971, 0.3301, 0.4455], ["O", 0.5202, 0.511, 0.5101], ["Ta", 0.35, 0.5104, 0.5041], ["O", 0.1036, 0.5443, 0.759], ["Ta", 0.3749, 0.1987, 0.6877], ["O", 0.3884, 0.6856, 0.4932], ["O", 0.4268, 0.7561, 0.8044], ["Ba", 0.2661, 0.5584, 0.2435], ["Ba", 0.1416, 0.3249, 0.6103], ["Ta", 0.062, 0.2136, 0.874], ["O", 0.6639, 0.6543, 0.691], ["O", 0.0869, 0.32, 0.7113], ["O", 0.172, 0.7373, 0.2374], ["O", 0.8365, 0.7652, 0.9], ["O", 0.9313, 0.8517, 0.8101], ["O", 0.7423, 0.5412, 0.766], ["O", 0.3578, 0.103, 0.3642], ["O", 0.0493, 0.3603, 0.2173], ["O", 0.8374, 0.1243, 0.45], ["O", 0.4095, 0.4803, 0.8102], ["O", 0.6005, 0.8887, 0.3332], ["Ta", 0.1081, 0.6287, 0.3692], ["Ta", 0.6529, 0.8205, 0.6725], ["O", 0.7762, 0.6839, 0.3914], ["O", 0.3494, 0.4457, 0.4376], ["O", 0.467, 0.7409, 0.6802], ["O", 0.9234, 0.0499, 0.9039], ["Ta", 0.9696, 0.3861, 0.7169], ["O", 0.4717, 0.1989, 0.7422], ["Ba", 0.9516, 0.7578, 0.2578], ["O", 0.9008, 0.9128, 0.5435], ["O", 0.8213, 0.2634, 0.7495], ["O", 0.312, 0.9414, 0.5543], ["O", 0.5249, 0.2581, 0.55], ["O", 0.2946, 0.1223, 0.4903], ["O", 0.986, 0.3104, 0.8554], ["Ta", 0.3481, 0.1184, 0.5548], ["O", 0.2004, 0.0806, 0.7082], ["O", 0.703, 0.891, 0.7375], ["O", 0.8744, 0.9428, 0.6493], ["Ba", 0.1009, 0.3317, 0.3836], ["O", 0.7096, 0.4271, 0.6669], ["O", 0.2334, 0.3465, 0.9004], ["O", 0.9166, 0.4291, 0.3882], ["O", 0.1379, 0.5243, 0.3205], ["Ba", 0.0701, 0.1326, 0.4943], ["O", 0.6402, 0.8951, 0.8776], ["Ta", 0.8092, 0.9633, 0.5866], ["O", 0.8988, 0.1749, 0.3235], ["O", 0.9687, 0.7668, 0.7193], ["O", 0.6511, 0.7722, 0.6015], ["Ta", 0.7854, 0.5891, 0.7013], ["O", 0.7522, 0.5104, 0.2391], ["O", 0.0224, 0.6859, 0.4225], ["O", 0.9072, 0.1485, 0.5763], ["Ba", 0.5173, 0.9834, 0.7237], ["Ba", 0.9859, 0.4759, 0.4835], ["Ta", 0.4767, 0.8826, 0.8523], ["O", 0.5614, 0.5491, 0.8955], ["H", 0.6283, 0.1795, 0.243], ["H", 0.7301, 0.4998, 0.2049], ["H", 0.2805, 0.1319, 0.233], ["H", 0.1954, 0.765, 0.2038], ["H", 0.7246, 0.9605, 0.8925], ["H", 0.2081, 0.8741, 0.8999], ["H", 0.904, 0.9563, 0.9053], ["H", 0.7549, 0.6875, 0.9124]]}, "definitions": "The barrier for holes is the channel's valence edge less the insulator's, and that for electrons is the insulator's conduction edge less the channel's. By our own rule, the glass's valence edge passes over one filled level for every 20 anions, which in oxides usually puts it 0.2 to 0.7 eV under the highest, and with nitrogen can put it further. Its conduction edge passes over up to as many empty levels that are spread over fewer than ten atoms.", "run_times": ["r²SCAN and HSE06 on the channel in our DFT code, 2 runs (3 to 12 atoms): 10 to 58 s each on 16 vCPUs (AMD EPYC).", "melt, quench and vibrations of the glass with PET-MAD, 6 runs (91 atoms): 1,327 to 1,896 s each on 4 vCPUs (AMD EPYC).", "r²SCAN relaxation of the glass in our DFT code, 6 runs (91 atoms): 195 to 1,430 s each on 16 vCPUs (AMD EPYC, Intel Xeon).", "levels of the glass in our DFT code, once with HSE06 and twice with dielectric-dependent PBE0, 6 runs (91 atoms): 225 to 419 s each on 16 vCPUs (AMD EPYC).", "melt and quench of the film with PET-MAD, 16 runs (129 atoms): 1,557 to 2,532 s each on 4 vCPUs (AMD EPYC).", "relaxation of the sheet on the film with PET-MAD and D3, 16 runs (165 atoms): 388 to 920 s each on 4 vCPUs (AMD EPYC).", "r²SCAN+rVV10 relaxation of the stack in our DFT code, 16 runs (165 atoms): 110 to 252 s each on 16 vCPUs (AMD EPYC, Intel Xeon)."]}